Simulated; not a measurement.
{"formula": "ZrNiSn", "space_group": "F-43m", "property": "the elastic constants, and the bulk, shear and Young's moduli", "method": {"name": "small strains, starting from the crystal as relaxed in r²SCAN+rVV10", "program": "our DFT code", "run_in": "r²SCAN+rVV10", "as_run": ["Our DFT code strained the relaxed crystal, in r²SCAN+rVV10."], "in_general": "The cell is strained slightly along each independent direction, its atoms are relaxed, and the elastic constants are read from the stresses, in the ground state's own method and magnetic order. The moduli are Hill's means for a dense polycrystal at 0 K. They say how a perfect crystal gives at first, and nothing of when it yields or breaks. Our DFT code, VASP or ABINIT gives the forces and stresses, and our own scripts fit the constants to them. Outside our DFT code they also relax the atoms, and they correct VASP's stress for its cutoff."}, "notes": ["Our DFT code strained the relaxed crystal, in r²SCAN+rVV10."], "structure": {"cell": {"a": 6.094}, "sites": [["Zr", "4a", 0, 0, 0], ["Ni", "4c", 0.25, 0.25, 0.25], ["Sn", "4b", 0.5, 0.5, 0.5]], "relaxed_in": "r²SCAN+rVV10", "starting_structure": "a calculated one from the Materials Project"}, "values": {"bulk_modulus_in_GPa": 136, "shear_modulus_in_GPa": 83, "Young's_modulus_in_GPa": 207}, "notes_on_the_results": {"notes": ["Elastic constants in GPa (atoms relaxed under strains of about 1%): C₁₁ = 265, C₁₂ = 71.3, C₄₄ = 74.9.", "A polycrystal, by Hill's mean: bulk modulus 136 GPa, shear modulus 83.0 GPa, Young's modulus 207 GPa, Poisson's ratio 0.25."]}, "run_times": {"this_calculation": ["Our DFT code, r²SCAN+rVV10 relaxation in a fixed cell for the elastic constants, 2 runs (3 atoms, 1,024 k-points, 5 steps): 2.0 min each on 4 vCPUs (AMD EPYC)."]}}